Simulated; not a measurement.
{"formula": "Ag3SbSe2S2", "space_group": "C2", "property": "point defect", "of": {"defect": "Sb vacancy"}, "method": {"name": "r²SCAN+rVV10 supercell at one k-point, searched from several starting structures in PBEsol, corrected for its size, and set against HSE06's band edges", "program": "VASP 6.6.1, with our DFT code for the band edges and the permittivity, and pydefect 0.10.1 for the correction"}, "notes": ["Charges from +1 to −5 were calculated, in a supercell of 48 atoms whose images lie 10.7 Å apart. There, at one mean-value k-point, away from Γ, VASP relaxed 22 defect structures with PBEsol, and then, with r²SCAN+rVV10, the best at each charge that the defect held. A relaxation stops, often at its first step in the second functional, once it is predicted to gain under 4 meV more in the first or 8 meV in the second, and that gain is counted. One that runs out of steps may have up to 50 meV left. The size correction (after Kumagai and Oba) uses a static permittivity of 10.7 to 14.6 by axis.", "The remaining notes are on the crystal's structure and ground state.", "r²SCAN+rVV10 puts Cu's and Ag's filled d levels too high, so such a compound's gap is typically 0.6 to 1.1 eV too narrow, and can close."], "caution": "Some of these results are doubtful; see the notes after them.", "structure": {"cell": {"a": 12.639, "b": 5.698, "c": 6.149, "beta": 118.61}, "sites": [["Ag", "2a", 0, 0, 0], ["Ag", "4c", 0.2191, 0.3434, 0.2694], ["Sb", "2b", 0, 0.4438, 0.5], ["Se", "4c", 0.1435, 0.169, 0.8354], ["S", "4c", 0.1099, 0.6717, 0.3511]], "relaxed_in": "r²SCAN+rVV10", "starting_structure": "a calculated one from the Open Quantum Materials Database"}, "values": {"stable_charges": null, "transition_levels": null, "formation_energy_with_fermi_level_at_valence_band_top_eV": null, "formation_energy_with_fermi_level_in_mid_gap_eV": null}, "ground_state": {"method": "r²SCAN+rVV10", "program": "our DFT code", "energy_above_hull_meV_per_atom": 42, "magnetic_order": "none"}, "notes_on_the_results": {"notes": ["The band edges are HSE06's, by our DFT code, 1.1 eV apart. Aligned by the mean electrostatic potential, HSE06's valence-band top lies 0.38 eV below r²SCAN+rVV10's, and its conduction-band bottom 0.17 eV above r²SCAN+rVV10's, whose gap is 0.53 eV with the supercell's settings. These values leave out spin–orbit coupling, which hardly changes the ground state's gap. Unless it is said below, a deep level stays put while those edges move, so its depth changes by that edge's shift.", "The defect's levels aren't settled, since at a charge of −2, −3 and −5 the whole cell rearranged. Started from the same rearrangement, the perfect supercell gains nothing that matters in PBEsol, so the rearrangement is the defect's own, and reaches too far for this cell.", "The study goes on without counting those runs of the defect, so none of the numbers below is settled. That leaves no calculated state at a charge of −2, −3 and −5, though one there may be stable. It may lie far lower, so any formation energy below may be far too high, and any charge beyond those that were calculated is a guess. As the Fermi level rises through the gap, the defect's charge goes from +1 to 0. (+1/0) is shallow: no deeper state of its electron was found, and a hydrogen-like model with a calculated band mass of 0.2 free-electron masses binds it by roughly 0.017 eV.", "At a charge of +1, one Se atom nearby moves 2.4 Å, into the empty site, and then has 2 S at 2.23 Å and 1 Se at 2.44 Å.", "Formation energy, not settled: 1.36 eV with the Fermi level in mid-gap (0.82 eV at the valence-band top and 1.88 eV at the conduction-band bottom), under the conditions of growth that favour the defect most, with a chemical potential, counted from the element at 0 K, of −0.66 eV for Sb, in equilibrium with solid AgSe₂ (structure by analogy) and solid AgSbSe₂ (structure by analogy). These energies put the crystal 42 meV per atom above its competing phases of other formulas, so it is taken as level with them, which narrows the chemical potentials' range or fixes them.", "At a charge of −1, −2, −3 and −5 at least one starting structure didn't settle, or rearranged the whole cell, and is left out. At a charge of −3 or above, the vacancy's holes can bond the anions around it in many ways. So further starting structures brought those anions together, or moved one towards the empty site. The most promising new structures, if any, were also relaxed in r²SCAN+rVV10, and count where it finds them clearly lower. A still lower one isn't ruled out.", "These further numbers aren't settled. States at a charge of −2, −3 and −5 aren't counted, since the whole cell rearranged. If they are counted, then by r²SCAN+rVV10's own states, at +1, 0, −1, −2, −3 and −5, the uncounted state at a charge of −2 misses being stable by 0.11 eV, the uncounted state at a charge of −3 misses being stable by 0.58 eV and the uncounted state at a charge of −5 misses being stable by 0.02 eV.", "At a charge of +1 it has in effect become Se on Sb's site beside a vacancy of Se. No barrier to that change was calculated, so a plain vacancy may persist, with other levels. Only the nearest neighbours are listed, so longer bonds may be left out.", "The remaining notes are on the crystal's structure and ground state.", "The crystal's relaxation moved far from the starting structure."], "on_the_method": {"known_error": "This sort of defect wasn't checked systematically, but donors' levels deeper than 0.1 eV were 0.4 eV from measured ones on average, and anion vacancies' 0.6 eV; formation energies were 0.5 eV off for Schottky and Frenkel pairs, nearly all in halides, and a like calculation of neutral oxygen vacancies was 0.8 eV off."}}, "run_times": {"this_property": ["Our DFT code, r²SCAN single point, 2 runs (8 atoms): 22 s (200 k-points) and 46 s (48 k-points) on 4 vCPUs.", "Our DFT code, r²SCAN single point with band energies (8 atoms, 120 k-points, bands at 172 k-points): 19 s on 16 vCPUs (AMD EPYC).", "Our DFT code, r²SCAN single point with band energies (8 atoms, 120 k-points, bands at 5 k-points): 25 s on 4 vCPUs (AMD EPYC).", "Our DFT code, HSE06 single point with band energies (8 atoms, 75 k-points, bands at 2 k-points): 96 s on 16 vCPUs (AMD EPYC).", "Our DFT code, r²SCAN single point with band energies (8 atoms, 5×5×5 k-mesh, bands at 4 k-points): 16 s on 4 vCPUs (AMD EPYC).", "Our DFT code, r²SCAN DFPT Γ-point phonons, permittivity and Born charges with their ground state (8 atoms, 200 k-points, further k-points of its own for the field's response): 2.3 min on 16 vCPUs (AMD EPYC).", "pydefect, finite-size charge corrections, 25 runs: 2 to 4 s each on 4 vCPUs (AMD EPYC), summing to 76 s.", "Its runs, timed or not, include those on the perfect crystal, and any on an element, but not those behind its hull of competing phases."]}}